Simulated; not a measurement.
{"formula": "CsAu(NH3)", "space_group": "C2/c", "property": "point defect", "of": {"defect": "H vacancy", "site_is_one_of": [["H", "8f", 0.1695, 0.4542, 0.7991], ["H", "8f", 0.2466, 0.376, 0.2493], ["H", "8f", 0.1207, 0.4554, 0.6975]]}, "method": {"name": "r²SCAN supercell at one k-point, searched from several starting structures in PBEsol, corrected for its size, and set against HSE06's band edges", "program": "VASP 6.6.1, with our DFT code for the band edges and the permittivity, and pydefect 0.10.1 for the correction"}, "notes": ["Charges from +3 to −1 were calculated, in a supercell of 96 atoms whose images lie 10.4 Å apart. There, at one mean-value k-point, away from Γ, VASP relaxed ten defect structures with PBEsol, and then, with r²SCAN, the best at each charge that the defect held. A relaxation stops, often at its first step in the second functional, once it is predicted to gain under 4 meV more in the first or 8 meV in the second, and that gain is counted. One that runs out of steps may have up to 50 meV left. The size correction (after Kumagai and Oba) uses a static permittivity taken as 6.8 to 9.4 by axis. In our DFT code's perturbation theory with r²SCAN a polar vibration is too near zero in frequency to fix the permittivity, and that vibration is taken as real and very soft.", "Only the nearest neighbours are listed, so longer bonds may be left out."], "caution": "Some of these results are doubtful; see the notes after them.", "structure": {"cell": {"a": 7.623, "b": 7.007, "c": 16.654, "beta": 103.5}, "sites": [["Cs", "8f", 0.0717, 0.1258, 0.3949], ["Au", "8f", 0.102, 0.3753, 0.951], ["N", "8f", 0.2222, 0.519, 0.2489], ["H", "8f", 0.1695, 0.4542, 0.7991], ["H", "8f", 0.2466, 0.376, 0.2493], ["H", "8f", 0.1207, 0.4554, 0.6975]], "relaxed_in": "r²SCAN", "starting_structure": "a measured one from the Crystallography Open Database"}, "values": {"stable_charges": null, "transition_levels": null, "formation_energy_with_fermi_level_at_valence_band_top_eV": null, "formation_energy_with_fermi_level_in_mid_gap_eV": null}, "ground_state": {"method": "r²SCAN", "program": "our DFT code", "energy_above_hull_meV_per_atom": 12, "magnetic_order": "none"}, "notes_on_the_results": {"notes": ["The band edges are HSE06's, by our DFT code, 1.1 eV apart. Aligned by the mean electrostatic potential, HSE06's valence-band top lies 0.07 eV above r²SCAN's, and its conduction-band bottom 0.09 eV above r²SCAN's, whose gap is 1.08 eV with the supercell's settings. These values leave out spin–orbit coupling, which narrows the ground state's gap by 0.03 eV. Unless it is said below, a deep level stays put while those edges move, so its depth changes by that edge's shift.", "The defect's levels aren't settled, since at a charge of +3 and +2 the whole cell rearranged. Started from the same rearrangement, the perfect supercell gains nothing that matters in PBEsol, so the rearrangement is the defect's own, and reaches too far for this cell.", "The study goes on without counting those runs of the defect, so none of the numbers below is settled. That leaves no calculated state at a charge of +3 and +2, though one there may be stable. It may lie far lower, so any formation energy below may be far too high, and any charge beyond those that were calculated is a guess. As the Fermi level rises through the gap, the defect's charge goes from +1 to −1. (+1/−1) isn't settled: at a charge of 0, the search for a trapped hole found only one that is spread over many atoms, whose depth this method can't give. The charge of +1 may not be stable at all, since the state at a charge of 0 may lie lower.", "At a charge of +1, one Au atom nearby moves 1.1 Å away from the site, and then has 2 Au at 2.69 Å and 1 H at 2.91 Å, while one other Au atom moves 0.8 Å away from the site. At a charge of −1, its nearest N (at first 1.03 Å away) moves about 0.15 Å outwards.", "Formation energy, not settled: 0.84 eV with the Fermi level in mid-gap (0.73 eV at the valence-band top and 0.29 eV at the conduction-band bottom), with a chemical potential, counted from the element at 0 K, of −0.25 eV for H, in equilibrium with solid Cs₃Au₇ (structure by analogy), solid NH₃ from the Materials Project, solid CsAuH₂ from our own calculations and solid Cs(NH₃)NH₂ from the Materials Project. By these energies the crystal can't form from H₂ and N₂ at 1000 K and 1 bar (−0.71 eV for H and −1.03 eV for N), so, of the growths that its competing phases allow, the one that needs the least of those gases is taken, whether or not it is the best. These energies put the crystal 12 meV per atom above its competing phases of other formulas, which is within the functional's error, so it is taken as level with them, which narrows the chemical potentials' range or fixes them.", "At a charge of +3 and +2 at least one starting structure didn't settle, or rearranged the whole cell, and is left out. It didn't settle on every site, so a lower one may have been missed.", "These further numbers aren't settled. States at a charge of +3 and +2 aren't counted, since the whole cell rearranged. A state at a charge of 0 isn't counted, since a carrier might trap itself more deeply. If they are counted, then by r²SCAN's own states, at +3, +2, +1, 0 and −1, (+3/+2) lies 0.17 eV above the valence-band top, (+2/+1) lies 0.25 eV above the valence-band top, the metastable (0/−1) lies 0.28 eV above the valence-band top and (+1/−1) lies 0.33 eV above the valence-band top. A carrier in a wide orbital is counted from its band edge there, and moves with it from r²SCAN to HSE06. The energy of so spread an electron depends on the cell. At its one k-point, the perfect crystal's lowest empty level lies 0.20 eV above the conduction-band bottom.", "The remaining notes are on the crystal's structure and ground state.", "At its size, the gap in r²SCAN is typically 20 to 40% too narrow, by our tests, and can be under half the real one."], "on_the_method": {"known_error": "This sort of defect wasn't checked systematically, but donors' levels deeper than 0.1 eV were 0.4 eV from measured ones on average, and anion vacancies' 0.6 eV; formation energies were 0.5 eV off for Schottky and Frenkel pairs, nearly all in halides, and a like calculation of neutral oxygen vacancies was 0.8 eV off."}}, "run_times": {"this_property": ["Our DFT code, r²SCAN single point (24 atoms, 24 k-points): 11 s on 4 vCPUs (Intel Xeon).", "Our DFT code, HSE06 single point with band energies (24 atoms, 48 k-points, bands at 3 k-points): 4.5 min on 32 vCPUs (Intel Xeon).", "Our DFT code, r²SCAN single point with band energies (24 atoms, 48 k-points, bands at 4 k-points): 8 s on 16 vCPUs (Intel Xeon).", "Our DFT code, r²SCAN DFPT Γ-point phonons, permittivity and Born charges with their ground state (24 atoms, 64 k-points, further k-points of its own for the field's response): 3.7 min on 16 vCPUs (Intel Xeon).", "Our DFT code, r²SCAN DFPT Γ-point phonons with their ground state (24 atoms, 256 k-points): 5.3 min on 16 vCPUs (Intel Xeon).", "pydefect, finite-size charge corrections, 11 runs: 2 to 3 s each on 4 vCPUs, summing to 26 s.", "Its runs, timed or not, include those on the perfect crystal, and any on an element, but not those behind its hull of competing phases."]}}